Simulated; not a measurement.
{"formula": "CoRhPd", "space_group": "Cmcm", "property": "Bader charges", "method": {"name": "r²SCAN, with Bader's analysis of the density", "program": "our DFT code", "known_error": "In our tests on over 100 crystals, our DFT code's and VASP's mean charges of an element differed by 0.01 e in the median, and by about 0.3 e at most, in perchlorates, where our DFT code's match a calculation with all the electrons."}, "notes": ["A Bader charge is not an oxidation state: in a salt it's usually smaller, and in an alloy it also counts how the atoms share the space.", "Our own script averages the atoms' charges, and gives any maximum of the density on a bond between two like atoms of a non-metal or metalloid to those atoms.", "Electrons between the atoms, as in an electride, count as an atom's unless the density has a maximum there.", "The remaining notes are on the crystal's structure and ground state.", "r²SCAN puts the magnetic metals Cr, Fe and Co too low in energy beside many of their compounds, so one that has been made can seem unstable, most of all where that element is among its competing phases.", "r²SCAN can give a metal moments that are too large, or that the real one lacks, and can choose the wrong order."], "caution": "The crystal's structure or ground state is in some doubt; see the notes after the results.", "values": {"mean_charges_e": {"Co": 0.35, "Rh": -0.21, "Pd": -0.14}, "mean_basin_volumes_Å3": {"Co": 10.1, "Rh": 15.1, "Pd": 15.1}}, "structure": {"cell": {"a": 2.68, "b": 15.226, "c": 3.955}, "sites": [["Co", "4c", 0, 0.0401, 0.25], ["Rh", "4c", 0, 0.3946, 0.25], ["Pd", "4c", 0, 0.205, 0.25]], "relaxed_in": "r²SCAN", "starting_structure": "a calculated one from the Alexandria database"}, "ground_state": {"method": "r²SCAN", "program": "our DFT code", "energy_above_hull_meV_per_atom": 20, "magnetic_order": "ferromagnetic", "kind_of_order_is_decided_in_this_method": false}, "notes_on_the_results": {"notes": ["The remaining notes are on the crystal's structure and ground state.", "The magnetic order is undecided, since the lowest states are too close to rank with confidence.", "The ground state leaves out spin–orbit coupling, which is strong on Rh, and can change or remove the moments, and with them the order and any gap."]}, "run_times": {"this_property": ["Our DFT code, r²SCAN single point with Bader charges (6 atoms, 1,188 k-points, spin-polarised): 1.9 min on 4 vCPUs (AMD EPYC)."]}}